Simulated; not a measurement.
{"formula": "Np2ZrS6", "space_group": "C2/m", "property": "effective masses", "method": {"name": "r²SCAN+rVV10 without spin–orbit coupling or phonons, as the bare bands' conductivity masses, averaged over each edge's carriers at 300 K", "program": "The DFT code and BoltzTraP2 26.3.1"}, "notes": ["A carrier's mass is the harmonic mean over directions.", "The distance to the next band is the least at one k-point, among the states within 0.1 eV of the edge.", "The moments are held in their order, which a real crystal may have lost at 300 K. Another order, even of nearly the same energy, can halve or double a heavy mass.", "Values are capped at 50 mₑ. A heavier mass is only rough, and the interpolation's noise can make it far too light.", "In reality an actinide's 5f bands are much changed by spin–orbit coupling and by correlation, which are left out, so the figures for any edge that is made of them are only a rough guide.", "The remaining notes are on the crystal's structure and ground state.", "A partly filled 5f shell has several states in r²SCAN, and a calculation can end in one that is up to 0.1 eV per atom above the lowest, with another gap and another ranking of the magnetic orders.", "The ground state's moments on neptunium are the spins alone, without the orbital moments that spin–orbit coupling brings. The real moments on neptunium, and their order, may be quite different, or they may vanish.", "r²SCAN puts the filled 5f levels of neptunium too high and the empty ones too low, so the real gap may be much wider than r²SCAN's.", "r²SCAN+rVV10 can choose the wrong magnetic order, or give one to a crystal that really has none."], "caution": "Some of these results are doubtful; see the notes after them.", "values": {"electron_mass_mₑ": 19, "electron_masses_by_direction_mₑ": {"along b": 8.3, "along a": 30, "along c": "over 50"}, "electron_density_of_states_mass_mₑ": 12, "effective_density_of_conduction_states_at_300_K_per_cm3": 1e+21, "distance_to_the_next_conduction_band_of_its_spin_eV": 0.0, "hole_mass_mₑ": 3.1, "hole_masses_by_direction_mₑ": {"at 3° from the normal to the ab plane": 1.7, "along b": 3.5, "at 3° from a": 12}, "hole_density_of_states_mass_mₑ": 4.1, "effective_density_of_valence_states_at_300_K_per_cm3": 2.1e+20, "distance_to_the_next_valence_band_of_its_spin_eV": 0.0}, "structure": {"cell": {"a": 15.441, "b": 3.957, "c": 7.005, "beta": 90.8}, "sites": [["Np", "4i", 0.3108, 0, 0.7289], ["Zr", "2a", 0, 0, 0], ["S", "4i", 0.1653, 0, -0.0023], ["S", "4i", 0.1616, 0, 0.5177], ["S", "4i", 0.4867, 0, 0.7603]], "relaxed_in": "r²SCAN+rVV10", "starting_structure": "a calculated one from the Alexandria database"}, "ground_state": {"method": "r²SCAN+rVV10", "program": "dft", "energy_above_hull_meV_per_atom": 88, "magnetic_order": "antiferromagnetic", "kind_of_order_is_decided_in_this_method": false}, "notes_on_the_results": {"notes": ["Electrons: 8.32 mₑ along b, 30.4 along a and 680 along c, with a harmonic mean of 19.4. Their density-of-states mass, with all bands and valleys, is 11.7 mₑ. At the edge's own wavevector, the next band of its spin lies 0.09 eV higher. Among the states within 0.1 eV of the edge, that vertical distance falls to zero.", "The gap of these bands, 0.99 eV, is well under HSE06's, 1.83, so their edges may be other states than the real ones, or have other shapes.", "The magnetic cell is twice as large as the crystal's primitive cell. That folds the bands, so the next band can be the same one, brought from another wavevector.", "The remaining notes are on the crystal's structure and ground state.", "The crystal's relaxation moved far from the starting structure.", "The crystal's strongest bonds, judged by their lengths, formed layers before its relaxation, and now form a three-dimensional network.", "The magnetic order is undecided, since the lowest states are too close to rank with confidence.", "The gap depends on the order: in r²SCAN+rVV10 and on the same k-points, another state, with a net moment of 6.0 μB per formula unit, has a gap that is 0.16 eV narrower."], "on_the_method": {"known_error": "We have no test on magnets or on bands as narrow as its electrons' and holes', whose masses depend strongly on the functional, and whose real carriers often hop as small polarons."}}, "run_times": {"this_property": ["r²SCAN+rVV10 single point with band energies, 6 runs (18 atoms, 96 k-points, spin-polarised): from 76 s (bands at 43 k-points) to 6.2 min (bands at 320 k-points) on 16 vCPUs, summing to 22 min.", "BoltzTraP2, band interpolation and Boltzmann transport (18 atoms, 28 bands, 560 irreducible k-points): 13 s on 4 vCPUs (AMD EPYC).", "Together these used 5.8 vCPU-hours."]}}